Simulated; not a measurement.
{"formula": "Sr6Ag2In", "space_group": "Immm", "property": "orbital make-up of the electronic states", "method": {"name": "r²SCAN, with Löwdin's projections of the states", "program": "our DFT code", "known_error": "In our tests on 61 crystals, our DFT code and VASP agreed within 0.05 eV on a centre and 1 point on a share nine times in ten, but another choice of orbitals often changes a share by 10 to 60% of itself, and typically moves a centre by 0.1 eV, or by 0.3 for an early metal's d and 0.7 for a metal's p."}, "notes": ["Our DFT code projects the states on free atoms' orbitals, made orthogonal by Löwdin's method, and our own script averages over energy, so counts and shares are approximate.", "A shell's centre is the mean energy of the middle 80% of its filled states, over all its element's atoms, and its marks are the means around their 10% and 90% points. Its count includes its share of the bonds, so a formally empty shell has one too.", "Energies are from the Fermi level, and states are counted down to −12 eV, or −17 for In 5s and In 5p. A shell may have gaps between its marks, so its centre is a mean and needn't be a level. Weight in a distant band can pull a mark far out, and the centre too.", "Densities of states are of both spins, and are converged to about 5%, except beside narrow peaks and in dips. Those at the Fermi level are averaged over about 0.1 eV, so beside a steep edge they take in its tail.", "The rest of the states lies in shells that aren't named, such as most elements' outer s, or in no orbital, as between the atoms. Most metals' empty p shells aren't projected on, so their neighbours' counts and shares take in part of that weight.", "The empty d shell of Sr is projected on for the shares, and not for the counts.", "The d shell of Sr is wide enough to take in part of the neighbours' states, so its weight at the Fermi level can be too high.", "These states are calculated without spin–orbit coupling, which would split In 5p."], "structure": {"cell": {"a": 10.525, "b": 11.201, "c": 11.745}, "sites": [["Sr", "8l", 0, 0.3146, 0.2454], ["Sr", "8m", 0.1928, 0, 0.1641], ["Sr", "8n", 0.2805, 0.3225, 0], ["Ag", "4g", 0, 0.1742, 0], ["Ag", "4i", 0, 0, 0.3792], ["In", "2b", 0, 0.5, 0.5], ["In", "2d", 0.5, 0, 0.5]], "relaxed_in": "r²SCAN", "starting_structure": "a calculated one from the Alexandria database"}, "values": {"filled_shells": {"Ag 4d": {"electrons_per_atom": 9.9, "centre_eV": -5.02, "lower_mark_eV": -5.4, "upper_mark_eV": -4.7}, "In 5s": {"electrons_per_atom": 1.7, "centre_eV": -4.9, "lower_mark_eV": -5.6, "upper_mark_eV": -2.4}, "In 5p": {"electrons_per_atom": 3.6, "centre_eV": -0.83, "lower_mark_eV": -2.1, "upper_mark_eV": -0.2}}, "states_at_the_fermi_level_per_eV_per_atom": 0.69, "mean_states_per_eV_per_atom_in_ranges_from_the_fermi_level": {"−1.5 to 0 eV": 0.61, "−0.3 to 0 eV": 0.92, "0 to 0.3 eV": 0.65, "0 to 1.5 eV": 0.86}, "shares_at_the_fermi_level_percent": {"Sr 4d": 61, "In 5p": 18, "Ag 4d": 1, "the rest": 21}, "states_at_the_fermi_level_per_eV_per_atom_of_its_element": {"Sr 4d": 0.62, "Ag 4d": 0.027, "In 5s": 0.017, "In 5p": 1.08}}, "ground_state": {"method": "r²SCAN", "program": "our DFT code", "energy_above_hull_meV_per_atom": 27, "magnetic_order": "none"}, "notes_on_the_results": {"notes": ["Within 1.5 eV of the Fermi level the density of states, per eV and atom and averaged over about 0.1 eV, is highest (1.11) at +0.80 eV. Within 1.5 eV of the Fermi level it is lowest (0.34) at −1.35 eV."]}, "run_times": {"this_property": ["Our DFT code, r²SCAN single point with density of states, 2 runs (18 atoms, 5×5×5 k-mesh, 9×9×9 k-mesh for the density of states): 52 to 90 s each on 16 vCPUs (AMD EPYC).", "Of these, the runs added for the analysis of the shells (methods run: r²SCAN) used 14 vCPU-minutes.", "Of these, the runs added for the analysis of the Fermi level (methods run: r²SCAN) used 24 vCPU-minutes.", "A calculation may also rest on runs that weren't added for it."]}}